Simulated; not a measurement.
{"material": "amorphous Ge₃₂Te₄₇Se₂₁", "family": "selector and phase-change alloys", "design": {"base": "Te", "second": "Se", "second_percent": 21, "third": "Ge", "third_percent": 32, "fourth": null, "fourth_percent": 0}, "nominal_atomic_percent": {"Ge": 32.0, "Se": 21.0, "Te": 47.0}, "method": "One cell of this glass, which learned potentials quenched from the melt and DFT then relaxed. One cell's values scatter about the glass's. The melts were cooled under a load, which was chosen to bring six trial glasses near their measured densities. So fast a quench leaves more disorder than a real glass has, and the composition may really crystallise or unmix. VASP then calculated the cells in r²SCAN+rVV10 at one k-point, without spin. A cell counts as relaxed if no force is over 0.15 eV/Å. A learned potential proposes how the ions follow a strain or a field, and directions in which it slides are pinned. That can leave one cell's modulus a fifth too high. The moduli are Voigt's averages, an upper bound. Neighbours are counted within 0.4 Å of the sum of their covalent radii but not across four-membered rings, and their means are over the atoms. The mean bond length averages each kind of bond's median. The formation energy is from the elements' crystals and molecules, whose runs had their own cutoff and k-meshes, with no correction. The electrons' responses are plain r²SCAN's. The spectrum is of independent electrons on a finer mesh, with the empty bands raised by HSE06's shift. Tauc's line is fitted where α is 100,000 to 400,000 per cm. The index is at 1550 nm, from that spectrum alone. The index leaves out the defects' absorption, below the Tauc gap or under 0.25 eV in r²SCAN. A nearly gapless cell's index can be a fifth from the others'.", "check_against_measurements": {"summary": "Against measurements on chalcogenide films and glasses, this method's mean error, and its root-mean-square error in a change, were: density 3% low and 4% (32 cases, and 1 with no value); Young's modulus 14% low and 20% (32 cases); index 7% high and 11% (18 cases); dielectric constant κ 4% high and 24% (8 cases, and 2 with no value); Tauc gap 22% low and 29% (27 cases). Over amorphous materials of all sorts, they were 1% high and 2% for 50 bond lengths, and 1% high and 13% for 53 coordination numbers. Between like materials the Tauc gap did no better than predicting no change. There were too few cases to judge dielectric constant κ. No formation energy or thermal conductivity was compared.", "properties": {"density": {"bar": "met", "least_change_taken_as_resolved": "10%"}, "Young's modulus": {"bar": "missed, with an error in a change of 20%, against a bar of 13% and 44% for predicting no change", "least_change_taken_as_resolved": "22%"}, "refractive index": {"bar": "missed, with an error in a change of 11%, against a bar of 3.5% and 22% for predicting no change", "least_change_taken_as_resolved": "13%"}, "mean bond length": {"bar": "missed, with an error in a change of 2.7% among films, against a bar of 2% and 22% for predicting no change", "least_change_taken_as_resolved": "4%"}, "mean coordination number": {"bar": "missed, with an error in a change of 13% (15% among films), against a bar of 10% and 69% for predicting no change", "least_change_taken_as_resolved": "17%"}}, "failed": {"Tauc gap, between like materials": "an error in a change of 29%, against a bar of 9% and 24% for predicting no change"}}, "atoms_in_the_cell": {"Ge": 32, "Se": 21, "Te": 47}, "density_g_per_cm3": 4.998, "youngs_modulus_gpa": 18.862, "mean_coordination": 2.74, "mean_bond_length_angstrom": 2.589, "formation_energy_ev_per_atom": -0.024, "static_dielectric_constant": 18.179, "refractive_index": 3.633, "tauc_gap_ev": 0.646, "bulk_modulus_gpa": 14.16, "shear_modulus_gpa": 7.38, "electronic_dielectric_constant": 11.069, "hse06_gap_between_levels_at_gamma_ev": 1.017, "failures": [], "structure_from_the_learned_potential": {"cubic_cell_side_angstrom": 14.865, "positions_angstrom": {"Ge": [[14.027, 10.892, 8.489], [12.699, 6.485, 1.944], [10.119, 10.199, 14.634], [9.978, 0.477, 13.857], [12.932, 3.2, 6.898], [5.74, 0.661, 2.217], [3.859, 7.297, 12.72], [6.059, 2.998, 8.063], [11.193, 3.606, 0.238], [7.836, 6.163, 10.123], [14.789, 3.889, 3.638], [7.103, 8.715, 13.666], [12.522, 0.041, 8.864], [2.085, 10.441, 13.974], [4.549, 9.199, 1.362], [5.403, 11.292, 6.438], [0.947, 8.539, 10.269], [2.656, 9.807, 7.388], [8.312, 1.28, 0.656], [0.371, 4.793, 14.797], [11.574, 12.991, 2.014], [13.037, 12.753, 5.546], [8.063, 8.351, 3.089], [10.383, 11.844, 8.724], [2.433, 13.837, 12.409], [1.155, 6.44, 7.348], [4.372, 10.862, 13.067], [2.269, 2.493, 13.101], [12.22, 2.104, 2.025], [6.469, 14.568, 8.765], [9.318, 4.813, 7.177], [4.649, 5.149, 11.611]], "Se": [[2.796, 5.245, 6.07], [12.442, 10.093, 14.491], [0.845, 8.623, 6.411], [6.102, 0.957, 14.729], [2.87, 0.482, 14.222], [12.909, 2.357, 9.127], [12.522, 4.664, 3.509], [5.006, 9.104, 11.577], [12.799, 14.223, 11.11], [4.477, 12.801, 11.757], [14.819, 12.312, 4.125], [0.181, 6.77, 1.291], [2.712, 4.312, 14.6], [8.049, 0.243, 2.795], [2.062, 10.539, 9.634], [11.651, 5.94, 14.76], [5.51, 6.123, 9.625], [10.439, 14.235, 8.036], [4.61, 7.153, 0.114], [2.113, 6.603, 9.528], [8.888, 8.316, 0.772]], "Te": [[14.821, 2.55, 1.353], [5.935, 11.176, 0.269], [8.763, 13.647, 12.266], [12.299, 14.71, 0.124], [7.571, 4.025, 3.787], [12.476, 11.698, 10.646], [4.049, 13.632, 2.693], [11.932, 10.66, 6.669], [14.302, 4.829, 12.342], [3.32, 3.068, 10.814], [10.534, 2.956, 5.83], [14.693, 1.968, 5.374], [3.331, 2.53, 7.271], [5.48, 8.01, 3.449], [5.064, 8.815, 7.284], [10.788, 2.648, 12.672], [1.271, 8.116, 12.908], [1.66, 5.837, 3.763], [13.506, 5.657, 7.625], [10.606, 7.107, 7.47], [14.573, 2.118, 12.598], [2.952, 0.649, 4.521], [14.454, 13.914, 7.423], [9.217, 9.815, 12.249], [9.616, 6.376, 3.779], [6.732, 11.902, 4.256], [7.094, 0.948, 6.631], [2.906, 11.92, 5.929], [8.667, 3.827, 0.955], [6.776, 5.044, 6.358], [11.689, 8.391, 3.364], [9.038, 3.932, 9.575], [6.697, 11.989, 8.646], [11.131, 14.057, 4.352], [9.244, 12.238, 1.136], [13.467, 11.153, 1.955], [8.779, 10.153, 4.827], [1.659, 0.234, 10.254], [7.244, 0.776, 11.029], [8.308, 6.319, 12.69], [8.408, 8.245, 8.667], [3.762, 14.763, 8.329], [2.126, 10.141, 1.683], [4.822, 2.675, 3.627], [6.517, 4.243, 13.144], [0.482, 12.229, 13.106], [13.293, 8.5, 9.839]]}}, "structure_relaxed_by_dft": {"cubic_cell_side_angstrom": 14.912, "positions_angstrom": {"Ge": [[14.196, 10.945, 8.375], [12.87, 6.529, 1.755], [10.073, 10.309, 14.707], [10.011, 0.584, 13.86], [12.92, 3.182, 6.731], [5.843, 0.717, 2.328], [3.501, 7.315, 12.919], [6.118, 3.032, 8.153], [11.332, 3.719, 0.098], [7.708, 6.079, 10.194], [0.017, 3.908, 3.536], [6.972, 8.663, 13.887], [12.626, 0.187, 8.868], [1.786, 10.207, 14.693], [4.576, 9.258, 1.687], [5.366, 11.353, 6.448], [0.797, 8.277, 10.165], [2.641, 9.719, 7.357], [8.421, 1.405, 0.69], [0.562, 4.749, 14.791], [11.588, 13.126, 1.958], [13.146, 12.97, 5.443], [8.274, 8.368, 3.138], [10.592, 11.891, 8.712], [2.492, 13.778, 12.58], [1.06, 6.37, 7.106], [3.99, 10.786, 13.448], [2.359, 2.392, 13.174], [12.304, 2.228, 1.905], [6.555, 14.621, 8.797], [9.355, 4.81, 7.19], [4.499, 5.232, 11.856]], "Se": [[2.752, 5.185, 5.94], [12.376, 10.192, 14.54], [0.858, 8.591, 6.243], [6.179, 1.098, 14.879], [3.048, 0.447, 14.307], [12.897, 2.558, 9.041], [12.618, 4.621, 3.226], [4.797, 9.061, 11.915], [13.054, 14.352, 11.072], [4.458, 12.625, 11.995], [14.867, 12.709, 3.894], [0.329, 6.787, 1.17], [2.888, 4.166, 14.739], [8.205, 0.394, 2.843], [2.078, 10.213, 9.651], [11.789, 6.047, 14.616], [5.372, 6.091, 9.775], [10.53, 14.3, 8.16], [3.992, 7.273, 0.333], [1.766, 6.258, 9.351], [8.987, 8.363, 0.809]], "Te": [[0.033, 2.508, 1.259], [5.955, 11.037, 0.329], [8.698, 13.771, 12.363], [12.318, 14.739, 14.894], [7.657, 4.17, 3.801], [12.722, 11.823, 10.6], [4.114, 13.716, 2.621], [12.103, 10.813, 6.527], [14.702, 4.824, 12.309], [3.379, 3.073, 10.904], [10.506, 3.001, 5.665], [14.766, 1.944, 5.292], [3.274, 2.411, 7.297], [5.81, 7.565, 3.25], [5.048, 8.821, 7.068], [10.786, 2.747, 12.629], [0.884, 7.975, 12.724], [1.734, 5.895, 3.612], [13.476, 5.746, 6.572], [10.731, 6.973, 7.9], [14.699, 2.058, 12.653], [3.14, 0.571, 4.732], [14.537, 14.168, 7.333], [8.928, 9.928, 12.4], [9.866, 6.465, 3.915], [6.584, 11.919, 4.192], [7.232, 0.997, 6.704], [2.83, 12.015, 6.213], [8.827, 3.971, 0.985], [6.815, 5.1, 6.398], [11.995, 8.384, 3.326], [8.786, 3.758, 9.519], [6.702, 12.028, 8.657], [11.158, 14.214, 4.306], [9.235, 12.369, 1.146], [13.49, 11.316, 1.969], [8.796, 10.312, 4.777], [1.721, 0.198, 10.406], [6.927, 0.669, 11.212], [8.288, 6.3, 12.719], [8.378, 8.119, 8.732], [3.833, 14.823, 8.45], [2.462, 10.462, 2.503], [4.911, 2.673, 3.817], [6.464, 4.317, 13.306], [0.604, 12.313, 13.546], [13.221, 8.663, 9.594]]}}, "run_times": ["melt and quench on a learned NEP in LAMMPS, and an anneal on PET-MAD-S 1.6, 6 runs (100 atoms): 1,175 to 1,638 s each on 4 vCPUs (AMD EPYC).", "r²SCAN+rVV10 relaxation in VASP, 6 runs (100 atoms): 725 to 1,711 s each on 16 vCPUs (AMD EPYC, Intel Xeon).", "r²SCAN response to a field in VASP, 4 runs (100 atoms): 2,017 to 3,045 s each on 16 vCPUs (AMD EPYC, Intel Xeon).", "r²SCAN+rVV10 force constants in VASP, 4 runs (100 atoms): 736 to 929 s each on 16 vCPUs (AMD EPYC).", "r²SCAN+rVV10 elastic constants in VASP, 5 runs (100 atoms): 1,238 to 1,936 s each on 16 vCPUs (AMD EPYC).", "HSE06 levels in VASP, 4 runs (100 atoms): 181 to 525 s each on 16 vCPUs (AMD EPYC, Intel Xeon).", "r²SCAN optical spectrum in VASP, 4 runs (100 atoms): 535 to 750 s each on 16 vCPUs (AMD EPYC, Intel Xeon).", "r²SCAN+rVV10 elastic constants in VASP, with no result: 385 s on 16 vCPUs (AMD EPYC)."]}